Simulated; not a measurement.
{"formula": "RbBiMn2Cl8", "space_group": "P-1", "property": "refractive index and optical absorption", "method": {"name": "r²SCAN+U+rVV10 by independent particles, moved to HSE06's gap, without excitons, local fields, phonons or spin–orbit coupling", "program": "dft", "known_error": "We have no test on magnets, and in our tests on 54 other crystals with direct gaps over 1.2 eV, it missed the refractive index measured below the gap by 3% on average."}, "notes": ["In a magnet one shift for all transitions is crude, and those within an ion's own shell, which colour many such crystals, are missing. If p, d or f levels of Bi form a band edge, spin–orbit coupling mixes them, which can brighten a weak or forbidden transition, though not one that parity forbids, and can shrink the spread between polarisations.", "Spin–orbit coupling, which is left out, narrows the band gap by an estimated 0.88 eV, and may move the onsets by as much. A solar cell's efficiency could be far from this one.", "The onsets share the error of HSE06's gap. In our tests on 44 magnetic insulators of 3d metals, HSE06 missed the measured gap, mostly an edge of absorption, by 0.7 eV on average, and was usually too wide.", "The remaining notes are on the crystal's structure and ground state.", "In our tests on five chlorides and bromides, the gap in r²SCAN with a U was up to 1.5 eV too narrow.", "With spin–orbit coupling a gap in r²SCAN+U+rVV10 is usually too narrow, so it needn't be nearer the real one than the gap without.", "r²SCAN+U+rVV10 can choose the wrong magnetic order, or give one to a crystal that really has none."], "caution": "The crystal's structure or ground state is in some doubt; see the notes after the results.", "values": {"refractive_index_at_long_wavelengths": 1.87, "electronic_permittivity": 3.49, "refractive_index_at_589_nm": 1.93, "refractive_index_at_589_nm_by_polarisation": {"at 24° from a": 1.89, "at 39° from b": 1.93, "at 42° from c": 1.96}, "birefringence_at_long_wavelengths": 0.054, "birefringence_at_589_nm": 0.065, "abbe_number": 21, "onset_of_direct_absorption_at_1_per_μm_eV": 4.09, "onset_above_band_gap_eV": 0.02, "onset_of_direct_absorption_at_10_per_μm_eV": 4.42, "direct_absorption_at_589_nm_per_μm": 0, "efficiency_of_an_ideal_solar_cell_0.5_μm_thick_by_direct_absorption_percent": 0.0}, "structure": {"cell": {"a": 6.252, "b": 6.434, "c": 8.95, "alpha": 75.52, "beta": 79.16, "gamma": 79.99}, "sites": [["Rb", "1a", 0, 0, 0], ["Bi", "1b", 0, 0, 0.5], ["Mn", "2i", 0.4683, 0.4549, 0.2181], ["Cl", "2i", 0.1489, 0.6859, 0.7433], ["Cl", "2i", 0.2461, 0.7831, 0.2905], ["Cl", "2i", 0.3185, 0.2463, 0.4773], ["Cl", "2i", 0.3925, 0.2744, 0.0307]], "relaxed_in": "r²SCAN+U+rVV10 (U = 1.7 eV on Mn)", "starting_structure": "a calculated one from the Alexandria database"}, "ground_state": {"method": "r²SCAN+U+rVV10", "program": "dft", "energy_above_hull_meV_per_atom": 81, "magnetic_order": "antiferromagnetic"}, "notes_on_the_results": {"notes": ["Every transition is moved up by 0.63 eV, which makes the least direct gap 4.09 eV, as in HSE06. That is also its band gap, to within 0.02 eV.", "The transition across r²SCAN+U+rVV10's least direct gap is weak: its Kane energy 2|p|²/m is 0.48 eV, as a mean over polarisations. The first transition at that point whose mean Kane energy is 1 eV or more lies 0.55 eV higher.", "Some polarisation reaches 1 per μm at 4.09 eV, and at 4.31 eV all of them do, a spread of 0.21 eV. The first polarisation lies at 21° from c and the last at 53° from b, 84° apart.", "Up to 11 eV, the mean ε₂, smoothed by 0.1 eV, has peaks of 3.3 at 5.1 eV and 3.7 at 6.1 eV.", "The remaining notes are on the crystal's structure and ground state.", "The crystal's relaxation moved far from the starting structure."]}, "run_times": {"this_property": ["HSE06 single point with band energies (24 atoms, 8 k-points, bands at 7 k-points, spin-polarised): 92 s on 32 vCPUs (Intel Xeon).", "r²SCAN+U+rVV10 single point with independent-particle optics (24 atoms, 72 k-points, 36-point k-mesh for the optics, 250 bands, k·p interpolation between the k-points, spin-polarised): 80 s on 16 vCPUs (AMD EPYC).", "r²SCAN+U+rVV10 single point with independent-particle optics (24 atoms, 72 k-points, 1 k-point for the optics, 71 empty bands, spin-polarised): 69 s on 16 vCPUs (AMD EPYC).", "Together these used 89 vCPU-minutes."]}}